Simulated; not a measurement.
{"series": "Ni adatoms at steps of Al", "what_changes": "the step", "about": "These values are gathered from the members' own records, and the series may have further members that aren't given here. A pair of members is compared in the methods that have both. The methods disagree on it if two put it in opposite orders, each by more than any stated margin, and it's otherwise too close to tell if one is within that margin. Signs are counted likewise. A percentage is null where the mean size is within the margin. Agreement between methods doesn't show that they're right.", "quantities": [{"quantity": "energy at the step's foot, from the terrace, in eV", "methods_and_checks": ["Plane-wave PAW in the DFT code. Sites and paths were searched on a learned potential that was corrected to each member's first method, and were converged in every semilocal one, while any hybrid's values are single points. The steps lie only four to six rows apart, and wider terraces weren't tried. That, the slab's thinness and its k-mesh can each move a small value by a large part of itself. It is negative where the step's foot binds the adatom more strongly than the terrace does. It wasn't checked against measurements."], "members": [{"member": "a B step (with a triangular microfacet) of Al(111)", "note": "Its own record lists a doubt, and the adatom is only metastable on the surface.", "r²SCAN+rVV10": -1.11, "PBEsol": -1.092, "RPBE": -0.888}, {"member": "an A step (with a square microfacet) of Al(111)", "note": "Its own record lists a doubt, and the adatom is only metastable on the surface.", "r²SCAN+rVV10": -1.268, "PBEsol": -1.212, "RPBE": -1.015}], "agreement": {"margin": 0.02, "all methods": {"on_each_member's_sign": {"agree": 2, "disagree": 0}, "on_each_pair's_order": {"agree": 1, "disagree": 0}}, "PBEsol against r²SCAN+rVV10": {"on_each_member's_sign": {"agree": 2, "disagree": 0}, "on_each_pair's_order": {"agree": 1, "disagree": 0}, "mean_difference": 0.037, "mean_absolute_difference_as_percent_of_the_mean_size": 3.1, "mean_absolute_difference_in_changes_between_members_as_percent_of_their_mean_size": 24.1}, "RPBE against r²SCAN+rVV10": {"on_each_member's_sign": {"agree": 2, "disagree": 0}, "on_each_pair's_order": {"agree": 1, "disagree": 0}, "mean_difference": 0.238, "mean_absolute_difference_as_percent_of_the_mean_size": 20.0, "mean_absolute_difference_in_changes_between_members_as_percent_of_their_mean_size": 19.6}}}, {"quantity": "adsorption energy at the step's foot, in eV", "methods_and_checks": ["Plane-wave PAW in the DFT code. Sites and paths were searched on a learned potential that was corrected to each member's first method, and were converged in every semilocal one, while any hybrid's values are single points. The steps lie only four to six rows apart, and wider terraces weren't tried. That, the slab's thinness and its k-mesh can each move a small value by a large part of itself. An adsorption energy is from the clean slab and the free atom, and is negative where the atom binds. Against 26 measured adsorption energies of metal atoms, nearly all on metals, r²SCAN+rVV10's median error is 26% (0.53 eV; always guessing the measured median gives 15%), and it binds too strongly in 21. That misses our mark of 10%."], "members": [{"member": "a B step (with a triangular microfacet) of Al(111)", "note": "Its own record lists a doubt, and the adatom is only metastable on the surface.", "r²SCAN+rVV10": -5.002, "PBEsol": -5.788, "RPBE": -4.56}, {"member": "a close-packed step of Al(100)", "note": "Its own record lists a doubt, and the adatom is only metastable on the surface.", "r²SCAN+rVV10": -5.102, "PBEsol": -5.894, "RPBE": -4.65}, {"member": "an A step (with a square microfacet) of Al(111)", "note": "Its own record lists a doubt, and the adatom is only metastable on the surface.", "r²SCAN+rVV10": -5.15, "PBEsol": -5.899, "RPBE": -4.661}], "agreement": {"margin": 0.02, "all methods": {"on_each_member's_sign": {"agree": 3, "disagree": 0}, "on_each_pair's_order": {"agree": 2, "disagree": 0, "too_close_to_tell": 1}}, "PBEsol against r²SCAN+rVV10": {"on_each_member's_sign": {"agree": 3, "disagree": 0}, "on_each_pair's_order": {"agree": 2, "disagree": 0, "too_close_to_tell": 1}, "mean_difference": -0.776, "mean_absolute_difference_as_percent_of_the_mean_size": 15.3, "mean_absolute_difference_in_changes_between_members_as_percent_of_their_mean_size": 29.1}, "RPBE against r²SCAN+rVV10": {"on_each_member's_sign": {"agree": 3, "disagree": 0}, "on_each_pair's_order": {"agree": 2, "disagree": 0, "too_close_to_tell": 1}, "mean_difference": 0.461, "mean_absolute_difference_as_percent_of_the_mean_size": 9.1, "mean_absolute_difference_in_changes_between_members_as_percent_of_their_mean_size": 31.8}}}]}